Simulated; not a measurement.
{"formula": "TbRh3B2", "space_group": "P6/mmm", "property": "Bader charges", "method": {"name": "r²SCAN, with Bader's analysis of the density", "program": "our DFT code", "known_error": "In our tests on ten compounds of lanthanides with 4f in the core, our DFT code's charge on the lanthanide was 0.03 to 0.08 e higher than VASP's, and no other element's differed by more."}, "notes": ["A Bader charge is not an oxidation state: in a salt it's usually smaller, and in an alloy it also counts how the atoms share the space.", "Our own script averages the atoms' charges, and gives any maximum of the density on a bond between two like atoms of a non-metal or metalloid to those atoms.", "Electrons between the atoms, as in an electride, count as an atom's unless the density has a maximum there.", "The remaining notes are on the crystal's structure and ground state.", "Tb is calculated as trivalent, with its 4f electrons held in the core, so their moment and levels are left out. Its PAW file is pslibrary's, regenerated with an added f projector that was set by agreement with VASP."], "structure": {"cell": {"a": 5.394, "c": 3.114}, "sites": [["Tb", "1a", 0, 0, 0], ["Rh", "3g", 0.5, 0, 0.5], ["B", "2c", "1/3", "2/3", 0]], "relaxed_in": "r²SCAN", "starting_structure": "a calculated one from the Materials Project"}, "values": {"mean_charges_e": {"Tb": 1.63, "Rh": -0.48, "B": -0.1}, "mean_basin_volumes_Å3": {"Tb": 15.3, "Rh": 15.8, "B": 7.9}}, "ground_state": {"method": "r²SCAN", "program": "our DFT code", "energy_above_hull_meV_per_atom": 0, "magnetic_order_without_4f_moments": "none"}, "run_times": {"this_property": ["Our DFT code, r²SCAN single point with Bader charges (6 atoms, 1,296 k-points): 25 s on 4 vCPUs (AMD EPYC)."]}}